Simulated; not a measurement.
{"formula": "BaSnSi2O6", "space_group": "Cmcm", "property": "large polarons", "method": {"name": "r²SCAN, by Fröhlich's model and Feynman's solution of it, from the band masses, the Born charges and the vibrations at Γ", "program": "dft", "known_error": "In our tests on six simple semiconductors and halides, the electrons' coupling lay within 20% of the value that follows from measurements in five (listed by Devreese, arXiv:cond-mat/0004497) and was half of it in CuCl (whose measured phonon we took from memory), and holes, edges of d or f bands and compounds of Pb, Bi or Po weren't tested."}, "notes": ["Spin–orbit coupling is left out. Where an edge is made of the levels of Sn, other than s levels, it can change that carrier's mass severalfold, and the other values change with the mass.", "Masses are in electron masses, at the polar phonons' energy from each band edge, and α is the Fröhlich coupling. The model leaves out short-range forces, which can trap a carrier whatever its α.", "Here k is in the reciprocal vectors of the cell that is given.", "The remaining notes are on the crystal's structure and ground state.", "The gap in r²SCAN is typically 20 to 30% too narrow, by our tests."], "caution": "Some of these results are doubtful; see the notes after them.", "structure": {"cell": {"a": 5.435, "b": 15.449, "c": 7.205}, "sites": [["Ba", "4c", 0, 0.2851, 0.25], ["Sn", "4c", 0, 0.5792, 0.25], ["Si", "8f", 0, 0.104, 0.5268], ["O", "4a", 0, 0, 0], ["O", "4c", 0, 0.8727, 0.25], ["O", "16h", 0.2463, 0.147, 0.057]], "relaxed_in": "r²SCAN", "starting_structure": "a guess, made by putting other elements into another crystal's structure, and relaxing or resizing it with learned potentials"}, "values": {"electron_frohlich_coupling": 2.93, "electron_polaron_binding_meV": 166, "electron_polaron_mass_m_e": 1.5, "hole_frohlich_coupling": 8.78, "hole_polaron_binding_meV": null, "hole_polaron_mass_m_e": null, "mean_longitudinal_polar_phonon_meV": 55}, "ground_state": {"method": "r²SCAN", "program": "dft", "energy_above_hull_meV_per_atom": 1, "magnetic_order": "none"}, "notes_on_the_results": {"notes": ["ε∞ is 3.27 and ε₀ is 9.22, and 1/ε∞ − 1/ε₀, as a mean over directions, is 0.196. The longitudinal polar modes that screen most lie between 27 and 132 meV. One mean stands for them only roughly.", "Electrons, at a point near k = (0, 1, 0.17): the conductivity mass is 0.76, and α uses ⟨√m⟩² = 0.80. Summed over the polar modes, α is 2.93, and with a mean phonon of 54 meV the length √(ħ/2mω) is 9.3 Å. The polaron is bound by 166 meV, and its mass is 1.5.", "Holes, at a point near k = (0.43, 0, 0): the conductivity mass is 6.2, and α uses ⟨√m⟩² = 7.3. Summed over the polar modes, α is 8.78, and with a mean phonon of 54 meV the length √(ħ/2mω) is 3.1 Å. The polaron is bound by 602 meV, and its mass is 760. With the band's anisotropy, the coupling is taken to add to the polaron's mass as α = 10.17 would in a round band. By direction and band, the masses run from about 3.6 to 19 or more, so one mass stands for them only roughly. The polaron's binding and mass count as no value, since so strongly coupled a carrier may well trap itself and hop, which a large polaron's model doesn't describe."]}, "run_times": {"this_property": ["r²SCAN DFPT Γ-point phonons, permittivity and Born charges with their ground state (20 atoms, 36 k-points, further k-points of its own for the field's response): 34 s on 16 vCPUs (AMD EPYC).", "r²SCAN single point with band energies, 2 runs (20 atoms, 36 k-points): 15 s (bands at 106 k-points) and 17 s (bands at 99 k-points) on 16 vCPUs (AMD EPYC).", "r²SCAN single point with band energies, 2 runs (20 atoms, 36 k-points, bands at 1 k-point): 9 s each on 4 vCPUs (AMD EPYC).", "Together these used 19 vCPU-minutes."]}}